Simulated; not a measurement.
{"formula": "KLiMoCl6", "space_group": "Cc", "property": "relaxed structure and formation energy", "method": {"name": "r²SCAN+U+rVV10 (U = 2.7 eV on Mo)", "program": "dft", "known_error": "On oxides and halides with a U in our tests, it missed measured formation enthalpies by 0.03 eV per atom and volumes by 2% on average. Its competing phases and elements may have used any of our builds. Put on one zero, their energies agreed within 0.13 meV per atom in nine of ten, but about one magnetic run in fifty ended in another state."}, "notes": ["A learned potential took the relaxation's first steps, and DFT finished it. No distortion of lower symmetry was looked for, except any that an order of spins or orbitals brings, so the crystal may be unstable against one.", "The hull is built from a list of measured and predicted phases of these elements, in the same method. Most of those were relaxed by a learned potential and then loosely by DFT, which in a few left the potential's cell as it was.", "The energies of the metals with a U, and of O₂, F₂ and Cl₂, each have a shift that is fitted to measured formation enthalpies.", "A label such as Cl1 counts that element's sites, in the structure's order.", "The formation energy is relative to bcc K, bcc Li, Mo's fitted energy and Cl₂'s fitted energy.", "Our list of phases has no other structure of this formula, so none was compared.", "r²SCAN+U+rVV10 can choose the wrong magnetic order, or give one to a crystal that really has none.", "With a U, an order of the d orbitals can distort a crystal far more than it really does."], "caution": "Some of these results are doubtful; see the notes after them.", "structure": {"cell": {"a": 6.374, "b": 11.173, "c": 13.4, "beta": 90.65}, "sites": [["K", "4a", 0, 0.0018, 0], ["Li", "4a", 0.0097, 0.3383, 0.7495], ["Mo", "4a", 0.4988, 0.1668, 0.7497], ["Cl", "4a", 0.1338, 0.4929, 0.1448], ["Cl", "4a", 0.1742, 0.1878, 0.1476], ["Cl", "4a", 0.199, 0.1827, 0.6449], ["Cl", "4a", 0.3101, 0.3176, 0.3519], ["Cl", "4a", 0.3293, 0.3151, 0.8544], ["Cl", "4a", 0.3734, 0.012, 0.8536]], "relaxed_in": "r²SCAN+U+rVV10 (U = 2.7 eV on Mo)", "before_relaxation": {"source": "a calculated one from the Alexandria database", "space_group": "P-31c", "cell": {"a": 6.533, "c": 13.872}, "sites": [["K", "2b", 0, 0, 0], ["Li", "2c", "1/3", "2/3", 0.25], ["Mo", "2d", "2/3", "1/3", 0.25], ["Cl", "12i", 0.021, 0.3793, 0.6502]]}}, "values": {"formation_energy_eV_per_atom": -1.565, "energy_above_hull_meV_per_atom": 35, "band_gap_eV": 1.26, "gap_is_direct": true, "least_direct_gap_eV": 1.26, "density_g_per_cm3": 2.47, "volume_Å3_per_atom": 26.5, "magnetic_order": "ferromagnetic", "kind_of_order_is_decided_in_this_method": false, "net_moment_μB_per_formula_unit": 2.0, "dimensions_of_bonding": 3, "is_polar": true, "nearest_neighbours_Å": {"Mo–Cl": 2.36, "Li–Cl": 2.48, "K–Cl": 3.05}, "neighbours": {"K": "6 Cl at 3.05 to 3.10 Å [KCl₆ octahedron, angles 82 to 98°]", "Li": "6 Cl at 2.48 to 2.56 Å [LiCl₆ octahedron, angles 78 to 98°]", "Mo": "6 Cl at 2.36 to 2.43 Å [MoCl₆ octahedron, angles 84 to 97°]", "Cl1, Cl2, Cl3, Cl4, Cl5 and Cl6": "1 Mo at 2.36 to 2.43 Å, 1 Li at 2.48 to 2.56 Å and 1 K at 3.05 to 3.10 Å"}, "shortest_distances_of_other_pairs_Å": {"Li–Mo": 3.66}, "lowest_mixture_of_other_formulas": [{"formula": "K2MoCl6", "space_group": "I4/m", "share_of_atoms": 0.5, "formation_energy_eV_per_atom": -1.676, "structure_is_from": "our own calculations"}, {"formula": "Li2MoCl6", "space_group": "R-3", "share_of_atoms": 0.5, "formation_energy_eV_per_atom": -1.524, "structure_is_from": "our own calculations"}], "energy_above_that_mixture_meV_per_atom": 35}, "notes_on_the_results": {"notes": ["The crystal's relaxation began in space group P-31c with 18 atoms in the primitive cell, and didn't keep that symmetry.", "Through its 6 Cl, Li shares edges with 3 Mo. Through its 6 Cl, Mo shares edges with 3 Li. That count leaves out K.", "The magnetic order is undecided, since the lowest states are too close to rank with confidence.", "The gap depends on the order: in r²SCAN+U+rVV10 and on the same k-points, another state, with opposed spins and no net moment, has a gap that is 0.06 eV wider.", "Occupations of the d shells' natural orbitals, out of 1 for each spin, with U = 2.7 eV on Mo: Mo, majority 0.98 × 2, 0.45, 0.40, 0.30 and minority 0.38, 0.37, 0.19, 0.15, 0.14.", "The electrons with a U may settle in several states, and this is the lowest that a search found in this cell. The orbitals with a U have less symmetry than the starting structure, and the atoms were free to follow.", "The band gap is direct, at the zone-boundary point k = (0.5, 0.5, −0.5). Both edges of the gap belong to the majority spin. Here k is in the reciprocal axes of the conventional cell.", "The gap in r²SCAN+U+rVV10 may be too narrow, but a U on Mo or W can also open a gap in a crystal that is really a metal."]}, "run_times": {"relaxation_and_ground_state": ["The learned potential PET-MAD, first guess at the structure, which DFT may not use (18 atoms): 14 s on 4 vCPUs (AMD EPYC).", "r²SCAN+U+rVV10 single point (18 atoms, 32 k-points, spin-polarised): 2.2 min on 4 vCPUs (Intel Xeon).", "r²SCAN+U+rVV10 search for the lowest filling of the orbitals, 3 runs (18 atoms, 9 k-points, spin-polarised, light settings): 96 s to 6.2 min each on 4 vCPUs (Intel Xeon), summing to 10 min.", "r²SCAN+U+rVV10 single point, 8 runs (18 atoms): from 22 s to 69 s (both of those: 32 k-points, spin-polarised) on 4 vCPUs (Intel Xeon), summing to 5.5 min.", "r²SCAN+U+rVV10 single point, 19 runs (spin-polarised): from 7 s (18 atoms, 24 k-points, light settings) to 2.3 min (72 atoms, 20 k-points) on 16 vCPUs, summing to 10 min.", "r²SCAN+U+rVV10 relaxation, 6 runs (18 atoms, spin-polarised): from 30 s (80 k-points, 2 steps) to 97 s (24 k-points, 12 steps) on 16 vCPUs, summing to 6.0 min.", "r²SCAN+U+rVV10 single point with band energies, 2 runs (18 atoms, 80 k-points, spin-polarised): 38 s (bands at 50 k-points) and 65 s (bands at 29 k-points) on 16 vCPUs (Intel Xeon).", "Together these used 6.0 vCPU-hours."]}}